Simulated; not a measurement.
{"formula": "Sr5PdAg2", "space_group": "Pbam", "property": "orbital make-up of the electronic states", "method": {"name": "r²SCAN, with Löwdin's projections of the states", "program": "our DFT code", "known_error": "In our tests on 61 crystals, our DFT code and VASP agreed within 0.05 eV on a centre and 1 point on a share nine times in ten, but another choice of orbitals often changes a share by 10 to 60% of itself, and typically moves a centre by 0.1 eV, or by 0.3 for an early metal's d and 0.7 for a metal's p."}, "notes": ["Our DFT code projects the states on free atoms' orbitals, made orthogonal by Löwdin's method, and our own script averages over energy, so counts and shares are approximate.", "A shell's centre is the mean energy of the middle 80% of its filled states, over all its element's atoms, and its marks are the means around their 10% and 90% points. Its count includes its share of the bonds, so a formally empty shell has one too.", "Energies are from the Fermi level, and states are counted down to −12 eV. A shell may have gaps between its marks, so its centre is a mean and needn't be a level. Weight in a distant band can pull a mark far out, and the centre too.", "Densities of states are of both spins, and are converged to about 5%, except beside narrow peaks and in dips. Those at the Fermi level are averaged over about 0.1 eV, so beside a steep edge they take in its tail.", "The rest of the states lies in shells that aren't named, such as most elements' outer s, or in no orbital, as between the atoms. Most metals' empty p shells aren't projected on, so their neighbours' counts and shares take in part of that weight.", "The empty d shell of Sr is projected on for the shares, and not for the counts.", "The d shell of Sr is wide enough to take in part of the neighbours' states, so its weight at the Fermi level can be too high."], "values": {"filled_shells": {"Pd 4d": {"electrons_per_atom": 9.7, "centre_eV": -3.0, "lower_mark_eV": -3.2, "upper_mark_eV": -2.8}, "Ag 4d": {"electrons_per_atom": 9.9, "centre_eV": -4.9, "lower_mark_eV": -5.0, "upper_mark_eV": -4.8}}, "states_at_the_fermi_level_per_eV_per_atom": 0.64, "mean_states_per_eV_per_atom_in_ranges_from_the_fermi_level": {"−1.5 to 0 eV": 0.48, "−0.3 to 0 eV": 0.55, "0 to 0.3 eV": 0.62, "0 to 1.5 eV": 0.96}, "shares_at_the_fermi_level_percent": {"Sr 4d": 64, "Pd 4d": 1, "Ag 4d": 1, "the rest": 34}, "states_at_the_fermi_level_per_eV_per_atom_of_its_element": {"Sr 4d": 0.66, "Pd 4d": 0.048, "Ag 4d": 0.023}}, "structure": {"cell": {"a": 8.845, "b": 13.667, "c": 4.68}, "sites": [["Sr", "2a", 0, 0, 0], ["Sr", "4g", 0.1629, 0.3044, 0], ["Sr", "4h", 0.1722, 0.5869, 0.5], ["Pd", "2c", 0, 0.5, 0], ["Ag", "4h", 0.043, 0.8276, 0.5]], "relaxed_in": "r²SCAN", "starting_structure": "a calculated one from the Alexandria database"}, "ground_state": {"method": "r²SCAN", "program": "our DFT code", "energy_above_hull_meV_per_atom": 28, "magnetic_order": "none"}, "notes_on_the_results": {"notes": ["Within 1.5 eV of the Fermi level the density of states, per eV and atom and averaged over about 0.1 eV, is highest (1.33) at +1.20 eV. Within 1.5 eV of the Fermi level it is lowest (0.20) at the lower end of that range."]}, "run_times": {"this_property": ["Our DFT code, r²SCAN single point with density of states, 2 runs (16 atoms, 96 k-points, 560-point k-mesh for the density of states): 54 to 86 s each on 16 vCPUs.", "Of these, the runs added for the analysis of the shells (methods run: r²SCAN) used 23 vCPU-minutes.", "Of these, the runs added for the analysis of the Fermi level (methods run: r²SCAN) used 14 vCPU-minutes.", "A calculation may also rest on runs that weren't added for it."]}}